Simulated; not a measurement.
{"formula": "SrYb2O4", "space_group": "Pnma", "property": "relaxed structure and formation energy", "method": {"name": "r²SCAN", "program": "our DFT code", "known_error": "On oxides and halides in our tests, it missed measured formation enthalpies by 0.07 eV per atom and volumes by 1% on average. Its competing phases and elements may have used any of our builds. Put on one zero, their energies agreed within 0.13 meV per atom in nine of ten, but about one magnetic run in fifty ended in another state."}, "notes": ["A learned potential took the relaxation's first steps, and DFT finished it. No distortion of lower symmetry was looked for, except any that an order of spins or orbitals brings, so the crystal may be unstable against one.", "The values with spin–orbit coupling rest on a further run, with no atom moved and the spins started along c. All the others leave it out. In our tests on six compounds, our DFT code and VASP differed by 0.01 eV per atom on average in the coupling's effect on the formation energy.", "The hull is built from a list of measured and predicted phases of these elements, in the same method. Most of those were relaxed by a learned potential and then loosely by DFT, which in a few left the potential's cell as it was.", "A label such as Yb1 counts that element's sites, in the structure's order.", "The formation energy is relative to fcc Sr (ferromagnetic in r²SCAN, unlike the real metal; the moments lower that metal by about 8 meV per Sr atom), fcc Yb and O₂ molecules.", "Our list of phases has no other structure of this formula, so none was compared.", "r²SCAN binds trivalent Yb too weakly, by about 0.6 eV for each Yb atom beyond its usual error, and divalent YbCl₂ by 0.4, in our tests against measurement. It also puts Yb's filled 4f levels too high, which narrows the gap of a compound of divalent Yb or closes it.", "Its band edges weren't searched for again with spin–orbit coupling, so its gap with that may be too wide. Its two gaps alone don't show whether spin–orbit coupling has inverted the bands.", "Beside the open 4f shell of trivalent Ce, Eu or Yb, the gap in r²SCAN usually opens at the 4f levels, and was 4 to 8 times too narrow in our tests on five oxides.", "With spin–orbit coupling a gap in r²SCAN is usually too narrow, unless the bands are inverted, so it needn't be nearer the real one than the gap without.", "r²SCAN can choose the wrong magnetic order, or give one to a crystal that really has none."], "caution": "Some of these results are doubtful; see the notes after them.", "values": {"formation_energy_eV_per_atom": -3.348, "energy_above_hull_meV_per_atom": 0, "cohesive_energy_eV_per_atom": 5.81, "band_gap_eV": 0.48, "gap_is_direct": false, "least_direct_gap_eV": 0.56, "density_g_per_cm3": 8.42, "volume_Å3_per_atom": 14.03, "magnetic_order": "ferromagnetic", "kind_of_order_is_decided_in_this_method": false, "net_moment_μB_per_formula_unit": 2.0, "formation_energy_with_spin_orbit_eV_per_atom": -3.383, "band_gap_with_spin_orbit_eV": 0.35, "dimensions_of_bonding": 3, "is_polar": false, "nearest_neighbours_Å": {"Yb–O": 2.18, "Sr–O": 2.59}, "neighbours": {"Sr": "8 O at 2.59 to 2.80 Å", "Yb1 and Yb2": "6 O at 2.18 to 2.30 Å [YbO₆ octahedron, angles 79 to 108°]", "O1 and O2": "3 Yb at 2.21 to 2.28 Å and 2 Sr at 2.60 to 2.69 Å", "O3": "3 Yb (1 at 2.27 and 2 at 2.30 Å) and 2 Sr at 2.59 Å", "O4": "3 Yb (2 at 2.18 and 1 at 2.22 Å) and 2 Sr at 2.76 and 2.80 Å"}, "shortest_distances_of_other_pairs_Å": {"Sr–Yb": 3.27, "Sr–Sr": 3.35, "Yb–Yb": 3.35}, "lowest_mixture_of_other_formulas": [{"formula": "Yb2O3", "space_group": "Ia-3", "share_of_atoms": 0.714, "formation_energy_eV_per_atom": -3.469, "structure_is_from": "the Materials Project"}, {"formula": "SrO", "space_group": "Fm-3m", "share_of_atoms": 0.286, "formation_energy_eV_per_atom": -2.976, "structure_is_from": "the Materials Project"}], "energy_above_that_mixture_meV_per_atom": -20}, "measured": ["Measured at an unlisted temperature: a = 9.980 Å, b = 3.345 Å and c = 11.730 Å (Zeitschrift für anorganische und allgemeine Chemie, 1970; COD 2002244). The relaxed volume is 0.3% larger. In the measured cell, the relaxed fractional coordinates put every atom within 0.06 Å of its measured place.", "The measured magnetic order is antiferromagnetic, in a commensurate, noncollinear pattern, by neutron scattering, on a single crystal, at low temperature (quoted by Wu et al., arXiv:2006.14754, 2020).", "The measured Néel temperature is about 0.9 K, by neutron scattering, on a single crystal (quoted by Wu et al., arXiv:2006.14754, 2020).", "A real order can be non-collinear, or repeat over a longer distance than any of the few arrangements that are calculated.", "Measured: density 8.42 g/cm³ (CaFe2O4 type, X-ray density, X-ray diffraction).", "Measured: volume 13.99 Å³/atom (diffraction)."], "structure": {"cell": {"a": 9.946, "b": 3.354, "c": 11.777}, "sites": [["Sr", "4c", 0.2464, 0.25, 0.1509], ["Yb", "4c", 0.074, 0.25, 0.3877], ["Yb", "4c", 0.079, 0.25, 0.8912], ["O", "4c", 0.0751, 0.25, 0.5757], ["O", "4c", 0.2909, 0.25, 0.8269], ["O", "4c", 0.3771, 0.25, 0.5196], ["O", "4c", 0.4802, 0.25, 0.2834]], "relaxed_in": "r²SCAN", "before_relaxation": {"source": "a measured one from the Crystallography Open Database", "space_group": "Pnma", "cell": {"a": 9.98, "b": 3.345, "c": 11.73}, "sites": [["Sr", "4c", 0.246, 0.25, 0.1512], ["Yb", "4c", 0.0747, 0.25, 0.3879], ["Yb", "4c", 0.0784, 0.25, 0.8908], ["O", "4c", 0.081, 0.25, 0.575], ["O", "4c", 0.292, 0.25, 0.823], ["O", "4c", 0.381, 0.25, 0.517], ["O", "4c", 0.481, 0.25, 0.281]]}}, "notes_on_the_results": {"notes": ["The lowest orders that were compared lie within 1 meV per magnetic atom of each other, so in this method the crystal would order only below about 10 K, if at all, unless other pairs of spins couple more strongly.", "Through its 8 O, Sr shares faces with 2 Sr and 2 Yb, edges with 5 Yb, and corners with 2 Sr and 8 Yb. Through its 6 O, Yb1 shares faces with 2 Sr, edges with 4 Yb, and corners with 6 Sr and 4 Yb (Yb–O–Yb 117 to 130°). Through its 6 O, Yb2 shares edges with 5 Sr and 4 Yb, and corners with 2 Sr and 4 Yb (Yb–O–Yb 117 to 130°).", "The relaxed crystal is itself among the listed phases, one from the Materials Project, and the Materials Project or the COD lists a sample in its space group.", "The magnetic order is undecided, since the lowest states are too close to rank with confidence.", "The band gap is indirect, from Γ to a point near k = (0, 0.44, 0). Both edges of the gap belong to the minority spin. The least direct gap within one spin lies at Γ. Here k is in the reciprocal axes of the conventional cell."]}, "run_times": {"relaxation_and_ground_state": ["The learned potential PET-MAD, first guess at the structure, which DFT may not use (28 atoms): 12 s on 4 vCPUs (Intel Xeon).", "Our DFT code, r²SCAN single point, 2 runs (28 atoms): 30 s (60 k-points, light settings) and 56 s (24 k-points, spin-polarised) on 4 vCPUs (AMD EPYC).", "Our DFT code, r²SCAN single point, 61 runs (spin-polarised): from 17 s (28 atoms, 60 k-points, light settings) to 89 s (28 atoms, 96 k-points) on 16 vCPUs (AMD EPYC), summing to 36 min.", "Our DFT code, r²SCAN relaxation (28 atoms, 60 k-points, spin-polarised, 6 steps): 53 s on 16 vCPUs (AMD EPYC).", "Our DFT code, r²SCAN single point with band energies, 3 runs (28 atoms, spin-polarised): from 36 s (40 k-points, bands at 16 k-points) to 71 s (96 k-points, bands at 84 k-points) on 16 vCPUs (AMD EPYC), summing to 2.5 min.", "Our DFT code, r²SCAN+SOC single point with band energies (28 atoms, 40 k-points, bands at 16 k-points): 71 s on 16 vCPUs (AMD EPYC).", "Together these used 11 vCPU-hours."]}}